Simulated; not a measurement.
{"what": "The least recoil energy that knocks OSiF₂(OH) off a surface, as in sputtering and in the ion step of plasma atomic layer etching", "surface": "a rearranged form of amorphous SiO₂ with OH, then modified (added HF: 6 in the cell, or 4.1 per nm²)", "kick": "It's given to the group OSiF₂(OH), led by its O, along the outward normal. All its atoms get the same velocity, whereas a real collision usually hits one. Of a recoil of the O alone, only 16% would be the motion of the group as a whole, so its threshold could be quite different.", "series": "Other records change the material, its ending, the modifier, its coverage, the kicked atoms or the angle.", "method": "Born–Oppenheimer molecular dynamics in plane-wave PAW DFT, with r²SCAN in VASP, a cutoff of 400 eV and no dipole correction. It has Γ alone, Gaussian smearing of 0.08 eV, whose free energy it follows, and the PAW files F, H, O and Si.", "search": "The kicked atoms are given one common velocity, and the rest start still, at 0 K. Velocity Verlet moves them on VASP's forces, with no thermostat and a time step that keeps each move under about 0.1 Å. As bonds stretch, the electrons are solved again from spin-polarised starts, and a lower state is taken. A trial near the threshold then goes back to about where that state became the lower. The energy that it still gains is added to the outward motion of the kicked atoms and their ligands. A trial ends once the leading atom has turned back, or has come clear, with whatever it carries, by 2.5 Å more than the covalent radii's sum and at least 4 Å, or by 0.8 Å less once it's over the whole slab and pulled by under 0.2 eV/Å. One that does neither in 1.6 ps or 700 steps, or that nears the slab's next image, counts as not leaving. One that is clear counts as leaving if it has energy to spare. That is its kinetic energy along the normal, less the binding that remains and the numerical drift of the total energy, of which a hot molecule, or one with atoms that weren't kicked, is charged only its rise's share. The binding comes from the slab and the fragment calculated apart, each neutral and as it stands. Kicks are tried until one that takes it off and one that doesn't lie within 6%. That assumes that a stronger kick never does less, which can fail where the atom runs into others or can take them with it. Where that seemed likely, a weaker kick was tried too.", "limits": "This is one site and one direction, and counts only the first flight. What leaves is taken to be neutral, and the electrons stay in their lowest state that was found. Their total spin is free to change, which a real flight may be too quick for, and would then cost more. There are no vibrations, which would spread the threshold, and no spin–orbit coupling, which would lower it for a heavy open-shell atom. It isn't the ion energy at which sputtering begins, since an ion passes on only part of its energy, and that has to be turned outwards.", "check_against_measurements": "Three thresholds in r²SCAN were checked against electron-beam damage. A threshold's largest part is the energy to free an atom, which was checked by 24 elements' cohesive energies, without zero-point or spin–orbit terms. In r²SCAN those are a mean of 0.36 eV (6%) off, and the differences between elements 0.51 eV (25%), of which 94% have the right sign. The three thresholds meet the marks that were set beforehand, and those differences miss theirs, of 20%. Neither check has a surface of this sort, so it's unchecked.", "slab": "F₆H₁₈O₆₀Si₂₉, over 145 Å². The slab was cut from a glass that the learned potential PET-MAD-S 1.6 quenched from the melt, and that r²SCAN+rVV10 relaxed to zero stress. Its lower part is held, and the cut bonds there are capped with H or OH. That potential chose which silanols to condense, and annealed the top, and r²SCAN+rVV10 then chose among several forms. This is one patch of 1.5 nm² of one glass, whose sites differ from each other and from other patches'. It has strained small rings, and hollows about 5 Å deep. All that, and any count in its name, describes the surface as it was first made. A further search with nothing added, on learned potentials and then in DFT, found a rearranged form, which is the start here. Its energy against the first, in eV a cell, is -1.62 in r²SCAN+rVV10, -2.00 in RPBE and -1.62 in rev-vdW-DF2. Back bonds broken: 3 Si–O. New ones: 2 Si–O. A real surface needn't have this form. The modified layer is the lowest, in r²SCAN+rVV10 in our DFT code, of those that learned potentials proposed after 7,510 trial structures. A plasma leaves a layer that is less ordered, and often thicker. Its lattice is r²SCAN+rVV10's, from our DFT code. Its free atoms were relaxed in r²SCAN in VASP, to a largest force of 0.04 eV/Å.", "threshold_in_r²SCAN": {"eV": 14.1, "between_eV": [13.79, 14.46], "found": "as the middle of those two kicks, to within 2.4%", "the_O_leaves_just_above_it_as": "OHSiF₂(OH)", "note": "After a kick of 13.79 eV, OHSiF₂(OH) turns back, with any bonds to the slab stretched far or broken. It then still has 0.9 eV of sideways motion, and wasn't followed further, so it might bounce off, and a kick under this threshold remove it in the end."}, "the_kicked_atoms": {"about": "In r²SCAN, before the kick. Bonds are judged by distance, up to 1.25 times the covalent radii's sum, but none is counted between a compound's cations, and only one for an H on a non-metal. Bader's charges scatter by about 0.1 e between like atoms.", "kicked_mass_Da": 99.1, "depth_of_the_O_under_the_highest_atom_Å": 4.15, "bonds_to_the_rest_Å": {"O–Si": [1.62]}, "bonds_within_the_group_Å": {"O–Si": [1.6, 1.62], "O–H": [1.0], "Si–F": [1.58, 1.59]}, "Bader_charges_e": {"the_kicked_O": -1.62, "the_whole_group": -0.84, "mean_of_the_atoms_that_hold_it": {"Si": 3.24}}, "the_slab's_gap_on_these_k_points_eV": 6.57}, "frozen_removal_energy": {"about": "The energy to take the kicked atoms far away with every atom frozen, theirs and the slab's, as single points on the r²SCAN structure. The slab and the free atoms are each neutral, and each the lowest that a few starting spins led to. The other methods start from r²SCAN's electronic states, and only rVV10 has long-range dispersion. Nothing relaxes, so it's more than a desorption energy.", "eV": {"r²SCAN": 7.3, "r²SCAN+rVV10": 7.59, "PBEsol": 7.42, "RPBE": 6.36, "HSE06": 7.11}, "the_methods": "agree that it costs energy", "spread_eV": 1.23, "spread_%_of_r²SCAN's": 16.9, "moments_in_r²SCAN_μB": {"free OSiF₂(OH)": 1, "the slab that is left": 1.0}}, "trials_in_r²SCAN": [{"kick_eV": 10.52, "outcome": "the O turned back", "after_fs": 112, "steps_calculated": 75, "highest_rise_of_the_group's_centre_Å": 2.18, "drift_of_the_total_energy_%_of_the_kick": 1.7}, {"kick_eV": 13.15, "outcome": "the O turned back", "others_that_flew_clear_and_were_taken_out": ["H₂O, with 0.09 eV along the normal"], "after_fs": 346, "steps_calculated": 252, "highest_rise_of_the_group's_centre_Å": 3.03, "drift_of_the_total_energy_%_of_the_kick": 6.1}, {"kick_eV": 13.79, "outcome": "the O turned back, while still moving fast sideways", "others_that_flew_clear_and_were_taken_out": ["H₂O, with 0.1 eV along the normal"], "after_fs": 524, "steps_calculated": 573, "highest_rise_of_the_group's_centre_Å": 4.49, "drift_of_the_total_energy_%_of_the_kick": 15.1}, {"kick_eV": 14.46, "outcome": "OHSiF₂(OH) leaves", "others_that_flew_clear_and_were_taken_out": ["H₂O, with 0.13 eV along the normal"], "after_fs": 351, "steps_calculated": 366, "highest_rise_of_the_group's_centre_Å": 5.77, "binding_that_remains_eV": 0.06, "spare_eV": 0.03, "gained_by_changes_of_spin_state_eV": 0.01, "drift_of_the_total_energy_%_of_the_kick": 9.1}, {"kick_eV": 15.26, "outcome": "OSiF₂(OH) leaves", "others_that_flew_clear_and_were_taken_out": ["H₂O, with 0.13 eV along the normal"], "after_fs": 430, "steps_calculated": 287, "highest_rise_of_the_group's_centre_Å": 8.12, "binding_that_remains_eV": 0.59, "spare_eV": 0.11, "gained_by_changes_of_spin_state_eV": 0.02, "drift_of_the_total_energy_%_of_the_kick": -5.3}, {"kick_eV": 16.44, "outcome": "OSiF₂(OH) leaves", "after_fs": 250, "steps_calculated": 170, "highest_rise_of_the_group's_centre_Å": 7.46, "kinetic_energy_along_the_normal_eV": 2.77, "binding_that_remains_eV": 0.65, "spare_eV": 2.33, "gained_by_changes_of_spin_state_eV": 0.03, "drift_of_the_total_energy_%_of_the_kick": -2.7}], "the_slowest_flight_that_left": {"about": "In r²SCAN, after the kick of 14.46 eV. The rise, the kinetic energy and the pull are along the normal, for the centre of mass of the kicked atoms with any ligands that hung on them, less any that have broken away. Their moment is that within the PAW spheres, which hold only part of it.", "columns": ["fs", "rise_Å", "kinetic_energy_eV", "the_cell's_potential_energy_eV", "pull_back_eV_per_Å", "moment_μB"], "rows": [[10.3, 0.53, 12.76, 1.39, 5.1, 0.0], [20.8, 1.03, 9.99, 3.1, 5.75, 0.0], [32.8, 1.52, 7.25, 5.03, 5.49, 0.0], [47.8, 2.02, 4.57, 7.2, 4.99, 0.0], [67.3, 2.52, 2.56, 8.32, 2.71, 0.0], [92.8, 3.03, 1.61, 10.23, 1.18, 0.0], [122.8, 3.52, 1.18, 9.43, 0.71, 0.0], [158.73, 4.01, 0.74, 7.77, 1.65, 0.0], [199.53, 4.5, 0.72, 9.09, 2.46, 0.0], [254.11, 5.0, 0.22, 9.27, 0.08, 0.0], [317.02, 5.51, 0.36, 10.01, 4.15, 0.0]], "hardest_pull_eV_per_Å": 5.86, "at_a_rise_of_Å": 0.82, "as_OHSiF₂(OH)_comes_clear": {"angle_from_the_normal_deg": 62, "kinetic_energy_of_its_sideways_motion_eV": 1.17, "kinetic_energy_of_its_rotation_and_vibration_eV": 1.87, "kinetic_energy_of_the_slab_eV": 3.02, "largest_move_of_an_atom_of_the_slab_Å": 1.57}}, "tests_of_the_method": {"The frozen removal energy in r²SCAN on a shifted 2×2 mesh": {"eV": 7.3, "difference_eV": 0.0, "difference_%": 0.0}}, "structure": {"about": "In Å, with atoms counted from 0.", "cell": [[12.048, 0.0, 0.0], [-0.184, 12.041, 0.0], [0.0, 0.0, 26.2]], "symbols": ["O", "Si", "Si", "Si", "O", "Si", "O", "O", "O", "O", "O", "O", "O", "O", "O", "O", "Si", "Si", "Si", "Si", "Si", "O", "O", "O", "O", "O", "H", "H", "O", "O", "H", "H", "H", "H", "Si", "Si", "O", "O", "O", "O", "O", "Si", "O", "O", "Si", "O", "O", "O", "Si", "O", "Si", "O", "Si", "Si", "Si", "Si", "O", "O", "O", "Si", "O", "O", "O", "O", "Si", "O", "O", "O", "O", "Si", "O", "O", "O", "O", "Si", "O", "Si", "O", "Si", "Si", "O", "Si", "Si", "O", "O", "O", "Si", "O", "O", "O", "O", "O", "O", "O", "O", "H", "F", "H", "H", "F", "F", "H", "H", "F", "H", "F", "H", "F", "H", "H", "H", "H", "H"], "positions": [[8.161, 3.645, 3.092], [6.606, 3.958, 3.436], [6.571, 8.685, 3.449], [0.771, 0.764, 3.654], [7.192, 10.182, 3.744], [9.444, 3.98, 4.027], [5.076, 8.57, 4.086], [7.549, 7.546, 4.092], [5.941, 2.668, 4.148], [2.237, 0.405, 4.21], [6.488, 5.182, 4.481], [9.145, 0.083, 4.704], [11.695, 0.874, 4.784], [9.067, 5.368, 4.81], [3.884, 10.753, 4.875], [9.703, 2.679, 4.951], [7.654, 6.183, 4.968], [7.948, 10.878, 5.0], [10.2, 1.178, 5.301], [4.285, 9.267, 5.312], [3.326, 0.06, 5.346], [8.806, 9.659, 5.647], [2.968, 8.441, 5.835], [6.863, 11.426, 6.101], [5.329, 9.28, 6.562], [2.308, 11.819, 6.685], [5.891, 4.253, 2.189], [6.495, 8.504, 2.0], [0.771, 2.226, 2.933], [0.269, 11.59, 2.618], [10.634, 4.226, 3.212], [2.94, 4.14, 3.884], [1.397, 2.37, 2.221], [11.44, 11.547, 2.236], [2.917, 4.265, 5.359], [5.323, 2.526, 5.64], [4.449, 1.172, 5.646], [2.804, 5.845, 5.647], [4.326, 3.748, 5.971], [1.731, 3.45, 6.134], [7.365, 6.43, 6.536], [2.927, 7.056, 6.685], [6.52, 2.589, 6.723], [10.241, 1.069, 6.916], [9.181, 9.542, 7.236], [4.318, 7.038, 7.533], [10.66, 10.075, 7.574], [11.603, 3.197, 7.601], [1.176, 3.198, 7.648], [9.084, 8.002, 7.677], [7.016, 11.519, 7.716], [8.92, 3.141, 7.892], [5.121, 8.389, 7.929], [7.791, 7.071, 7.948], [10.316, 2.298, 7.988], [7.449, 2.457, 8.034], [1.735, 6.944, 7.767], [7.772, 0.886, 8.246], [8.094, 10.385, 8.114], [2.078, 0.192, 8.18], [1.749, 1.784, 8.225], [0.614, 11.372, 8.617], [6.554, 7.961, 8.521], [1.637, 4.424, 8.601], [11.45, 10.38, 8.955], [5.591, 11.396, 8.434], [4.24, 9.28, 8.976], [8.202, 5.992, 9.064], [3.107, 11.792, 9.161], [1.598, 5.973, 9.068], [6.669, 3.017, 9.332], [-0.124, 8.991, 9.617], [10.512, 1.716, 9.474], [10.488, 11.147, 10.019], [4.4, 10.852, 9.372], [12.28, 6.384, 9.807], [5.695, 11.891, 11.872], [9.965, 7.393, 10.477], [10.633, 0.6, 10.625], [8.979, 6.114, 10.482], [2.727, 7.936, 12.111], [6.583, 2.784, 10.928], [3.48, 6.653, 11.478], [4.8, 10.941, 10.932], [5.98, 1.324, 11.255], [9.837, -3.906, 13.722], [11.559, 7.669, 10.479], [4.49, 9.09, 13.736], [2.827, 6.209, 10.091], [7.17, 11.269, 12.083], [9.419, 0.753, 11.679], [7.211, 8.804, 12.784], [9.77, 4.786, 10.876], [8.012, 2.953, 11.669], [11.981, 7.866, 12.036], [3.304, 8.458, 12.739], [4.947, 11.966, 13.277], [9.663, 7.321, 14.239], [7.029, 8.119, 12.12], [5.608, 3.892, 11.478], [3.441, 5.441, 12.488], [7.238, 10.283, 12.314], [10.651, -3.93, 13.181], [5.008, 7.016, 11.247], [4.438, 10.039, 13.912], [7.841, 6.419, 11.566], [12.934, 7.98, 12.233], [11.986, 0.893, 11.395], [8.383, 14.173, 11.768], [9.205, 4.051, 11.205], [8.1, 8.555, 13.156], [5.43, 8.91, 13.538], [8.731, 0.051, 11.832]], "held_atoms": [0, 1, 2, 3, 4, 5, 6, 7, 8, 9, 10, 11, 12, 13, 14, 15, 16, 17, 18, 19, 20, 21, 22, 23, 24, 25, 26, 27, 28, 29, 30, 31, 32, 33], "kicked_atoms": [88, 80, 82, 95, 100, 103], "direction_of_the_kick": [0, 0, 1], "moves_of_over_0.2_Å_by_the_end_of_the_trial_at_14.46_eV": {"O 37": [-0.14, -0.07, 0.17], "O 51": [-0.01, 0.0, 0.28], "O 60": [-0.33, -0.17, -0.15], "O 61": [0.19, -0.35, -0.11], "O 65": [-0.23, 0.18, -0.2], "O 67": [-0.36, 0.24, 0.13], "Si 69": [-0.41, -0.11, -0.06], "O 71": [0.22, -0.19, -0.32], "O 73": [0.16, -0.24, 0.07], "O 75": [0.06, 0.0, 0.37], "O 77": [0.01, 0.21, -0.53], "Si 79": [0.03, 0.24, -0.19], "O 80": [-5.08, -2.18, 6.41], "Si 82": [-4.79, -0.79, 5.85], "O 85": [0.61, 1.21, 0.07], "Si 86": [-0.05, 0.21, 0.0], "O 87": [1.09, 1.42, 3.27], "O 88": [-3.38, 1.15, 7.11], "O 90": [-0.1, -0.19, -0.23], "O 91": [0.68, 0.79, 0.87], "O 92": [0.08, 0.2, -0.61], "O 93": [0.08, 0.04, -0.2], "O 94": [-0.29, 0.42, -0.12], "H 95": [-5.74, -3.6, 6.17], "H 97": [0.72, 1.37, 0.27], "H 98": [0.42, 0.64, 1.32], "F 99": [0.01, -0.04, 0.28], "F 100": [-5.37, 0.3, 3.32], "H 101": [0.23, 0.12, 0.61], "H 102": [0.28, 0.72, -0.27], "F 103": [-4.97, -1.97, 6.43], "H 104": [0.8, -0.41, 2.88], "F 105": [0.55, 0.24, 0.16], "H 106": [-0.63, -0.85, 4.64], "H 108": [0.01, 0.0, -0.22], "H 109": [0.14, 0.16, -0.61], "H 110": [0.92, 0.85, 0.48], "H 111": [-0.64, 2.16, 3.53], "H 112": [-0.15, -0.15, -0.11]}}, "run_times": ["r²SCAN relaxation in VASP (113 atoms): 1,162 s on 32 vCPUs (AMD EPYC).", "single point in VASP (r²SCAN), 7 runs (103 to 113 atoms): 102 to 347 s each on 32 vCPUs (AMD EPYC, Intel Xeon).", "single points of a free atom or molecule in VASP, in several spin states (r²SCAN), 4 runs (6 to 7 atoms): 43 to 109 s each on 16 vCPUs (AMD EPYC, Intel Xeon).", "a leg of a r²SCAN trajectory in VASP, 30 runs (113 atoms): 705 to 5,256 s each on 32 vCPUs (AMD EPYC, Intel Xeon).", "single points in VASP (r²SCAN, r²SCAN+rVV10, PBEsol, RPBE), 2 runs (107 to 113 atoms): 169 to 837 s each on 32 vCPUs (AMD EPYC, Intel Xeon).", "single points of a free atom or molecule in VASP, in several spin states (r²SCAN, r²SCAN+rVV10, PBEsol, RPBE) (6 atoms): 88 s on 16 vCPUs (AMD EPYC).", "r²SCAN single point in VASP, with Bader's charges by critic2 (113 atoms): 114 s on 32 vCPUs (Intel Xeon).", "single points in VASP (r²SCAN, HSE06), 2 runs (107 to 113 atoms): 379 to 783 s each on 32 vCPUs (AMD EPYC).", "single points of a free atom or molecule in VASP, in several spin states (r²SCAN, HSE06) (6 atoms): 130 s on 16 vCPUs (Intel Xeon)."]}